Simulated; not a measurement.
{"formula": "Ba3Zn2Ga3", "space_group": "C2/m", "property": "optical response and colour of a metal", "method": {"name": "r²SCAN", "program": "dft", "known_error": "In our tests on 21 metals, its reflectance near 633 nm missed the measured one by 4 percentage points in the median, but by 19 to 28 in copper, TiN and AuAl₂, and in an earlier test by 38 in VN."}, "notes": ["The spectrum is that of independent particles, without local fields or spin–orbit coupling. The free electrons' damping isn't calculated, but taken as 0.1 eV. The transitions between bands are smeared by 0.1 eV, and their lifetimes, which would smooth peaks and dips, are left out.", "A reflectance is a flat surface's at normal incidence, and the colour is that of its mirror reflection in daylight. They and ε are means over polarisations. The film is free-standing and has that mean ε, and the sunlight is AM1.5G. The sphere is far smaller than the wavelength, and a value for a range is a mean over photon energy. The dip is the lowest clear local minimum from 390 to 750 nm, and its place is only rough.", "The lowest plasmon is taken as the first energy at which ε₁ rises through zero with an ε₂ under 2, or under 5 if that zero is sharp. The strongest peak of energy loss can lie far higher. Over 8 eV ε₁ often grazes zero, so the plasmon can be many eV wide, and another zero could have counted. Its energy hasn't been tested against measurement."], "values": {"unscreened_plasma_energy_of_free_electrons_eV": 3.03, "least_unscreened_plasma_energy_over_polarisations_eV": 1.96, "polarisation_of_plasmon_and_onset": "in the direction in which the crystal conducts best", "lowest_plasmon_eV": 9.77, "interband_onset_eV": null, "reflectance_percent": {"450 nm": 39, "550 nm": 51, "633 nm": 59, "650 nm": 60}, "permittivity_at_633_nm": {"ε1": -6.7, "ε2": 12}, "dip_in_reflectance": {"wavelength_nm": 440, "reflectance_percent": 37}, "interband_ε2": {"0.5 eV": 69, "0.75 eV": 39, "1 eV": 27, "1.25 eV": 25, "1.5 eV": 21, "2 eV": 12, "3 eV": 8.0, "5 eV": 4.4}, "plasmonic_quality_−ε1/ε2_at_633_nm": 0.54, "colour_CIELAB": {"L*": 77, "a*": 1, "b*": 13, "C*": 13}, "sunlight_absorbed_by_an_opaque_piece_percent": 42, "daylight_through_a_10_nm_film_percent": 40, "width_of_hyperbolic_range_eV": 0.0, "absorption_of_a_small_sphere_in_water_um2_per_um3": {"400 to 700 nm": 26, "700 to 1350 nm": 6.3}, "mean_interband_ε2_from_800_to_2500_nm": 33}, "structure": {"cell": {"a": 18.792, "b": 4.267, "c": 6.017, "beta": 97.12}, "sites": [["Ba", "2a", 0, 0, 0], ["Ba", "4i", 0.1462, 0, 0.5482], ["Zn", "4i", 0.2243, 0, 0.0771], ["Ga", "2d", 0, 0.5, 0.5], ["Ga", "4i", 0.3501, 0, 0.9353]], "relaxed_in": "r²SCAN", "starting_structure": "a calculated one from the Alexandria database"}, "ground_state": {"method": "r²SCAN", "program": "dft", "energy_above_hull_meV_per_atom": 83, "magnetic_order": "none"}, "notes_on_the_results": {"notes": ["The free electrons' plasma energy is 3.03 eV (4.1 along b, 2.6 at 7° from a and 2.0 nearly perpendicular to the ab plane). The plasmon is given for light polarised in the direction in which the crystal conducts best. That polarisation's ε₁ first rises through zero at 2.76 eV, but with an ε₂ of 6.2 that is too damped to count as a plasmon. The lowest zero that is sharp, or has little loss, is the plasmon at 9.77 eV.", "Up to 8 eV, the mean ε₂ of the transitions between bands has a local peak of 9.0 at 3.6 eV. For light polarised in the direction in which the crystal conducts best, the ε₂ of the transitions between bands is already over 1 at 0.3 eV, the lowest energy that is looked at, so no onset is given. A clear window, in which it stays under 1 just above the plasmon, is looked for only where the plasmon lies under 5 eV.", "At 633 nm, by axis, ε is −9.2 + 12i along b, −7.2 + 15i at 17° from a and −3.8 + 10i at 24° from c. Depending on the polarisation, the reflectance runs from 52 to 65%, a contrast of 12 points by the unrounded values.", "The absorption of a small sphere of it in water has no strong, clear peak between 0.5 and 5 eV, but rises to 123 μm² per μm³ by 5 eV. The sphere's plasmon needs ε₁ near −3.5 and a small ε₂.", "From 2.46 eV to 3.98 eV, ε₁ is negative for one polarisation and positive for another, and that is the widest of several such stretches. But to count as hyperbolic it has to be larger in size than ε₂ in both, and no such range is 0.05 eV wide. Within that stretch it comes nearest at 2.99 eV, where ε is −2.7 + 7.4i at 39° from c and 2.7 + 7.4i at 47° from a."]}, "run_times": {"this_property": ["r²SCAN single point with independent-particle optics (8 atoms, 240 k-points, 120-point k-mesh for the optics, 128 bands, k·p interpolation between the k-points): 3.2 min on 4 vCPUs (Intel Xeon)."]}}